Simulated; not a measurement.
{"formula": "C10H12CdN4O4", "space_group": "P-1", "property": "phonon spectrum", "method": {"name": "harmonic phonons by finite displacements in r²SCAN+rVV10", "program": "The DFT code for the forces and phonopy 4.13 for the interpolation, with our own scripts for the force constants and sums", "known_error": "In our tests of r²SCAN on insulators without moments, the highest optical frequency at Γ, without any longitudinal shift, was typically 1.3% from the measured one (91 crystals) and the entropy at 298 K 1.2% (62), with nine in ten within about 6 and 4%, but one soft polar mode was 30% too low."}, "notes": ["The force constants are from frozen waves at 8 distinct wavevectors, on a superlattice that is at least 10 Å across.", "The LO–TO splitting is from Born charges and ε∞ found by perturbation theory with r²SCAN.", "The sums over the modes are given whether or not the crystal survives to each temperature, and leave out anharmonicity and thermal expansion.", "An instability between the calculated wavevectors could be missed, as could a weak one to a uniform strain.", "The Debye temperature is that of a Debye spectrum with the same mean frequency, and can lie far from the usual one, which rests on the sound waves.", "The dispersion's lines are in the reciprocal axes of the conventional cell, and run from Γ up to the wave that doubles the primitive cell. A point with * is interpolated, which is least sure for the lowest branches, and can make a real mode imaginary. At ζ = 0 the longitudinal modes have their shift for that direction. Only the lowest and the highest modes are listed, and … stands for the rest.", "Wavevectors q are in the reciprocal axes of the conventional cell.", "The remaining notes are on the crystal's structure and ground state.", "The gap in r²SCAN+rVV10 is typically 20 to 30% too narrow, by our tests."], "caution": "Some of these results are doubtful; see the notes after them.", "structure": {"cell": {"a": 5.011, "b": 6.731, "c": 10.36, "alpha": 74.21, "beta": 84.81, "gamma": 68.72}, "sites": [["Cd", "1a", 0, 0, 0], ["C", "2i", 0.0427, 0.0159, 0.4304], ["C", "2i", 0.0324, 0.0615, 0.669], ["C", "2i", 0.2157, 0.133, 0.3636], ["C", "2i", 0.3647, 0.319, 0.9058], ["C", "2i", 0.456, 0.4723, 0.7907], ["O", "2i", 0.133, 0.2934, 0.8931], ["O", "2i", 0.4786, 0.7725, 0.9891], ["N", "2i", 0.0842, 0.0047, 0.2141], ["N", "2i", 0.2334, 0.1225, 0.2355], ["H", "2i", 0.1632, 0.1607, 0.6626], ["H", "2i", 0.3289, 0.6403, 0.7959], ["H", "2i", 0.3246, 0.2211, 0.3983], ["H", "2i", 0.3483, 0.1813, 0.1542], ["H", "2i", 0.3183, 0.5534, 0.2013], ["H", "2i", 0.5922, 0.5469, 0.3049]], "relaxed_in": "r²SCAN+rVV10", "starting_structure": "a measured one from the Crystallography Open Database"}, "values": {"has_imaginary_modes": null, "highest_frequency_cm-1": 3245, "optical_frequencies_at_gamma_cm-1": [68, 68, 86, 99, 100, 103, 110, 124, 126, 133, 150, 160, 165, 166, 179, 202, 203, 213, 215, 226, 248, 253, 269, 384, 422, 456, 500, 502, 612, 617, 633, 658, 664, 666, 668, 685, 810, 828, 857, 865, 925, 931, 931, 939, 949, 990, 995, 1020, 1046, 1047, 1058, 1062, 1066, 1102, 1170, 1171, 1192, 1274, 1279, 1333, 1350, 1361, 1363, 1401, 1409, 1410, 1416, 1429, 1461, 1461, 1474, 1475, 1530, 1540, 1561, 1577, 1578, 1641, 2931, 2944, 3033, 3033, 3111, 3112, 3147, 3147, 3233, 3234, 3243, 3245], "frequencies_at_zone_boundary_cm-1": {"q = (0, 0, 1/2)": [16, 31, 48, 65, 85, 89, 101, 110, 112, 116, 118, 127, 134, 150, 153, 160, 170, 172, 185, 204, 218, 218, 223, 248, 250, 272, 384, 428, 459, 498, 504, 613, 617, 634, 658, 664, 666, 672, 685, 810, 828, 857, 865, 926, 927, 931, 947, 949, 993, 994, 1020, 1045, 1048, 1061, 1063, 1065, 1104, 1170, 1171, 1192, 1269, 1281, 1335, 1358, 1360, 1364, 1398, 1412, 1416, 1422, 1429, 1460, 1461, 1475, 1477, 1531, 1540, 1572, 1577, 1578, 1641, 2943, 2977, 3033, 3034, 3111, 3112, 3147, 3147, 3233, 3234, 3243, 3245], "q = (0, 1/2, 0)": [20, 41, 43, 64, 74, 85, 90, 104, 113, 114, 129, 132, 141, 144, 152, 162, 172, 188, 204, 204, 211, 213, 220, 246, 261, 262, 384, 423, 457, 499, 502, 615, 615, 635, 659, 664, 667, 668, 687, 810, 828, 860, 865, 924, 930, 931, 945, 947, 993, 997, 1020, 1047, 1047, 1056, 1062, 1066, 1102, 1170, 1174, 1193, 1270, 1280, 1333, 1357, 1358, 1363, 1400, 1407, 1415, 1416, 1430, 1460, 1464, 1473, 1475, 1530, 1544, 1553, 1575, 1583, 1641, 2933, 2945, 3033, 3034, 3111, 3112, 3147, 3147, 3233, 3234, 3243, 3245], "q = (1/2, 0, 0)": [38, 58, 63, 70, 82, 92, 95, 108, 111, 121, 132, 133, 138, 146, 150, 158, 168, 184, 186, 204, 218, 223, 232, 240, 257, 258, 385, 425, 456, 497, 497, 614, 617, 637, 655, 663, 666, 667, 687, 815, 824, 856, 863, 926, 928, 932, 941, 948, 994, 997, 1021, 1046, 1048, 1058, 1061, 1064, 1102, 1168, 1170, 1194, 1270, 1280, 1334, 1353, 1359, 1363, 1400, 1404, 1409, 1417, 1430, 1463, 1464, 1477, 1478, 1530, 1557, 1566, 1587, 1609, 1642, 2933, 2938, 3034, 3034, 3111, 3111, 3146, 3147, 3234, 3234, 3243, 3245], "q = (0, 1/2, 1/2)": [39, 42, 46, 64, 85, 95, 102, 106, 112, 122, 124, 129, 140, 141, 150, 160, 172, 173, 188, 206, 216, 218, 223, 242, 262, 265, 384, 425, 457, 499, 504, 615, 616, 635, 659, 664, 666, 668, 687, 811, 827, 860, 865, 927, 928, 931, 940, 955, 994, 995, 1021, 1046, 1048, 1055, 1063, 1065, 1102, 1171, 1172, 1192, 1272, 1279, 1333, 1356, 1362, 1362, 1400, 1403, 1412, 1416, 1429, 1461, 1463, 1473, 1475, 1530, 1544, 1557, 1575, 1580, 1641, 2931, 2949, 3033, 3034, 3111, 3112, 3147, 3147, 3234, 3234, 3243, 3245], "q = (1/2, 1/2, 0)": [40, 46, 62, 67, 79, 80, 86, 92, 100, 122, 128, 130, 142, 153, 154, 162, 170, 182, 188, 205, 217, 225, 234, 247, 256, 259, 385, 424, 455, 497, 498, 615, 616, 638, 655, 664, 664, 667, 689, 813, 819, 859, 863, 927, 927, 931, 942, 947, 993, 998, 1023, 1047, 1047, 1057, 1062, 1063, 1102, 1168, 1170, 1194, 1270, 1280, 1334, 1353, 1361, 1363, 1398, 1404, 1410, 1416, 1429, 1462, 1462, 1477, 1479, 1531, 1558, 1564, 1583, 1614, 1642, 2926, 2946, 3034, 3034, 3111, 3112, 3146, 3147, 3234, 3234, 3244, 3244], "q = (1/2, 1/2, 1/2)": [44, 58, 61, 69, 77, 87, 94, 100, 112, 122, 123, 129, 136, 149, 153, 162, 166, 178, 183, 199, 210, 221, 237, 242, 258, 269, 385, 426, 458, 497, 497, 614, 616, 638, 655, 662, 664, 668, 689, 813, 819, 859, 863, 926, 928, 931, 941, 948, 995, 996, 1023, 1046, 1049, 1056, 1061, 1063, 1102, 1169, 1170, 1195, 1267, 1282, 1334, 1353, 1359, 1363, 1401, 1405, 1406, 1417, 1430, 1462, 1462, 1477, 1478, 1530, 1560, 1565, 1580, 1615, 1642, 2932, 2935, 3034, 3034, 3111, 3112, 3146, 3147, 3234, 3234, 3244, 3244], "q = (1/2, 0, 1/2)": [51, 55, 66, 74, 83, 93, 106, 107, 115, 123, 127, 129, 142, 144, 149, 162, 164, 178, 180, 195, 211, 217, 237, 238, 257, 270, 385, 426, 458, 497, 498, 614, 617, 637, 656, 663, 664, 668, 688, 815, 823, 856, 863, 926, 927, 932, 942, 947, 991, 1000, 1022, 1046, 1047, 1058, 1061, 1064, 1103, 1168, 1169, 1193, 1268, 1281, 1334, 1353, 1362, 1363, 1399, 1407, 1407, 1415, 1430, 1463, 1464, 1477, 1478, 1530, 1558, 1567, 1585, 1609, 1642, 2925, 2944, 3034, 3034, 3111, 3112, 3146, 3147, 3233, 3234, 3243, 3244]}, "dispersion_cm-1": {"(ζ, 0, 0)": {"ζ = 0": [0, 0, 0, 68, 68, 86, 99, 103, 104, 110, 127, 129, 133, 151, 160, 165, 166, "…", 3147, 3147, 3233, 3234, 3243, 3245], "ζ = 1/4*": [29, 40, 58, 70, 78, 86, 97, 103, 111, 117, 126, 130, 139, 147, 154, "…", 3147, 3233, 3234, 3243, 3245], "ζ = 1/2": [38, 58, 63, 70, 82, 92, 95, 108, 111, 121, 132, 133, 138, 146, 150, "…", 3147, 3233, 3234, 3243, 3245]}, "(0, ζ, 0)": {"ζ = 0": [0, 0, 0, 68, 68, 86, 99, 100, 107, 110, 124, 127, 133, 154, 160, 165, 167, "…", 3147, 3233, 3234, 3243, 3245], "ζ = 1/4*": [17, 29, 35, 63, 72, 86, 92, 103, 109, 113, 125, 130, 136, 149, 157, "…", 3147, 3233, 3234, 3243, 3245], "ζ = 1/2": [20, 41, 43, 64, 74, 85, 90, 104, 113, 114, 129, 132, 141, 144, 152, "…", 3147, 3147, 3233, 3234, 3243, 3245]}, "(0, 0, ζ)": {"ζ = 0": [0, 0, 0, 68, 68, 86, 99, 100, 110, 110, 126, 127, 133, 151, 160, 165, 169, "…", 3147, 3233, 3234, 3243, 3245], "ζ = 1/4*": [10, 20, 51, 56, 73, 90, 96, 105, 110, 112, 121, 126, 138, 148, 159, "…", 3147, 3233, 3234, 3243, 3245], "ζ = 1/2": [16, 31, 48, 65, 85, 89, 101, 110, 112, 116, 118, 127, 134, 150, 153, "…", 3147, 3147, 3233, 3234, 3243, 3245]}}, "density_of_states": {"bin_width_cm-1": 200, "percent_of_modes": [21, 8, 4, 9, 12, 11, 7, 14, 2, 0, 0, 0, 0, 0, 2, 6, 4]}, "mean_frequency_cm-1": 1076, "mean_frequency_by_element_cm-1": {"Cd": 119, "C": 865, "O": 479, "N": 761, "H": 1635}, "debye_temperature_of_the_mean_frequency_K": 2064, "widest_gap_cm-1": 1282, "branch_groups": [{"branches": 26, "range_cm-1": [0, 278], "kinetic_energy_percent": {"C": 33, "O": 26, "N": 15, "H": 15, "Cd": 11}}, {"branches": 1, "range_cm-1": [384, 385], "kinetic_energy_percent": {"C": 69, "N": 24}}, {"branches": 1, "range_cm-1": [422, 428], "kinetic_energy_percent": {"N": 49, "C": 41}}, {"branches": 1, "range_cm-1": [455, 459], "kinetic_energy_percent": {"C": 72, "H": 17, "N": 10}}, {"branches": 2, "range_cm-1": [496, 504], "kinetic_energy_percent": {"O": 53, "H": 24, "C": 23}}, {"branches": 2, "range_cm-1": [612, 617], "kinetic_energy_percent": {"C": 43, "H": 33, "O": 23}}, {"branches": 1, "range_cm-1": [633, 638], "kinetic_energy_percent": {"C": 48, "N": 33, "H": 18}}, {"branches": 4, "range_cm-1": [655, 673], "kinetic_energy_percent": {"C": 34, "N": 27, "O": 26, "H": 13}}, {"branches": 1, "range_cm-1": [685, 689], "kinetic_energy_percent": {"C": 54, "H": 30, "N": 17}}, {"branches": 2, "range_cm-1": [810, 828], "kinetic_energy_percent": {"H": 68, "C": 31}}, {"branches": 2, "range_cm-1": [856, 865], "kinetic_energy_percent": {"H": 70, "C": 29}}, {"branches": 3, "range_cm-1": [924, 932], "kinetic_energy_percent": {"C": 47, "O": 27, "H": 19}}, {"branches": 2, "range_cm-1": [939, 959], "kinetic_energy_percent": {"N": 42, "H": 32, "C": 21}}, {"branches": 2, "range_cm-1": [990, 1000], "kinetic_energy_percent": {"H": 61, "N": 19, "C": 14}}, {"branches": 1, "range_cm-1": [1020, 1023], "kinetic_energy_percent": {"C": 66, "H": 28}}, {"branches": 2, "range_cm-1": [1045, 1049], "kinetic_energy_percent": {"H": 63, "C": 28}}, {"branches": 3, "range_cm-1": [1055, 1066], "kinetic_energy_percent": {"H": 57, "C": 32}}, {"branches": 1, "range_cm-1": [1101, 1104], "kinetic_energy_percent": {"N": 40, "H": 38, "C": 23}}, {"branches": 2, "range_cm-1": [1168, 1174], "kinetic_energy_percent": {"H": 54, "C": 28, "N": 18}}, {"branches": 1, "range_cm-1": [1192, 1195], "kinetic_energy_percent": {"N": 47, "C": 34, "H": 18}}, {"branches": 2, "range_cm-1": [1267, 1282], "kinetic_energy_percent": {"H": 40, "N": 33, "C": 27}}, {"branches": 1, "range_cm-1": [1333, 1335], "kinetic_energy_percent": {"C": 48, "N": 39, "H": 13}}, {"branches": 3, "range_cm-1": [1350, 1364], "kinetic_energy_percent": {"H": 63, "C": 28}}, {"branches": 5, "range_cm-1": [1398, 1430], "kinetic_energy_percent": {"C": 59, "H": 20, "N": 12}}, {"branches": 4, "range_cm-1": [1460, 1479], "kinetic_energy_percent": {"H": 80, "C": 15}}, {"branches": 1, "range_cm-1": [1530, 1531], "kinetic_energy_percent": {"C": 64, "H": 22, "N": 14}}, {"branches": 4, "range_cm-1": [1540, 1615], "kinetic_energy_percent": {"C": 42, "H": 32, "N": 13, "O": 12}}, {"branches": 1, "range_cm-1": [1641, 1642], "kinetic_energy_percent": {"C": 88}}, {"branches": 2, "range_cm-1": [2924, 2992], "kinetic_energy_percent": {"H": 90}}, {"branches": 2, "range_cm-1": [3033, 3034], "kinetic_energy_percent": {"H": 97}}, {"branches": 2, "range_cm-1": [3111, 3112], "kinetic_energy_percent": {"H": 91}}, {"branches": 2, "range_cm-1": [3146, 3147], "kinetic_energy_percent": {"H": 91}}, {"branches": 2, "range_cm-1": [3233, 3234], "kinetic_energy_percent": {"H": 91}}, {"branches": 2, "range_cm-1": [3243, 3245], "kinetic_energy_percent": {"H": 91}}], "zero_point_energy_meV_per_atom": 200.1, "vibrational_free_energy_meV_per_atom": {"50 K": 200, "100 K": 198, "200 K": 192, "298 K": 182, "600 K": 131, "1000 K": 25}, "vibrational_entropy_J_per_K_mol_atoms": {"50 K": 1.4, "100 K": 4.0, "200 K": 8.2, "298 K": 11.7, "600 K": 20.6, "1000 K": 29.8}, "isochoric_heat_capacity_J_per_K_mol_atoms": {"50 K": 2.5, "100 K": 4.9, "200 K": 7.6, "298 K": 9.9, "600 K": 15.8, "1000 K": 19.7}, "isochoric_specific_heat_at_298_K_J_per_g_K": 0.845, "mean_on_site_force_constant_N_per_m": {"Cd": 135, "C": 826, "O": 403, "N": 746, "H": 225}, "rms_displacement_along_one_axis_at_298_K_Å": null, "rms_displacement_along_one_axis_at_0_K_Å": null, "rms_displacement_by_axis_at_298_K_Å": null}, "ground_state": {"method": "r²SCAN+rVV10", "program": "dft", "energy_above_hull_meV_per_atom": 179, "magnetic_order": "none"}, "notes_on_the_results": {"notes": ["The mode of 16 cm⁻¹ at q = (0, 0, 1/2) is within the calculation's noise of zero, and so might be imaginary.", "The optical frequencies at Γ are without the shift of the longitudinal modes, which takes none above the highest.", "The zone's boundary is listed only where a wave doubles the cell. The softest mode there has 42% of its kinetic energy on Cd, 22% on O, 20% on C and 14% on N.", "A mode at Γ or on the zone's boundary is too soft, beside the calculation's noise, to be sure of its frequency or that it's real, so the displacements are unsettled and may be far off, and the sums at 50 to 200 K are less sure than the rest.", "The remaining notes are on the crystal's structure and ground state.", "Its volume ends 7% smaller and its cell's b ends 7% shorter than in the measured structure from which it began. The calculation leaves out thermal and zero-point expansion."]}, "run_times": {"this_property": ["r²SCAN+rVV10 single point, 433 runs: from 4 s (31 atoms, 48 k-points) to 48 s (62 atoms, 24 k-points) on 16 vCPUs, summing to 2.2 h.", "r²SCAN DFPT permittivity and Born charges with their ground state (31 atoms, 30 k-points, further k-points of its own for the field's response): 20 s on 16 vCPUs (Intel Xeon).", "phonopy, phonon spectrum and thermal properties from given force constants (31 atoms): 61 s on 4 vCPUs (Intel Xeon).", "phonopy, phonon density of states from given force constants (31 atoms): 26 s on 4 vCPUs (Intel Xeon).", "phonopy, phonon dispersion from given force constants (31 atoms): 3 s on 4 vCPUs (Intel Xeon).", "Together these used 35 vCPU-hours."]}}